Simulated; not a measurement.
{"formula": "SrPd3P", "space_group": "P4mm", "property": "plasma frequency and Fermi velocity", "method": {"name": "r²SCAN", "program": "The DFT code and BoltzTraP2 26.3.1", "known_error": "In our tests on 28 metals, its plasma frequencies missed the measured ones by 13% in the median and were mostly too high, most of all in the magnets Fe and FeSn, at 1.7 and 2.6 times the measured."}, "notes": ["BoltzTraP2 interpolated the bands from 210 irreducible k-points. The sums over the Fermi surface are at 300 K, without spin–orbit coupling. The plasma frequency is Drude's, unscreened. All electrons are taken to have one mean free path λ, which isn't calculated. Correlations that make electrons heavier are left out."], "structure": {"cell": {"a": 4.398, "c": 4.883}, "sites": [["Sr", "1a", 0, 0, 0], ["Pd", "1b", 0.5, 0.5, 0.147], ["Pd", "2c", 0.5, 0, 0.5025], ["P", "1b", 0.5, 0.5, 0.6774]], "relaxed_in": "r²SCAN", "starting_structure": "a calculated one from the Alexandria database"}, "values": {"plasma_frequency_eV": 3.74, "rms_fermi_velocity_1e5_m_per_s": 5.31, "resistivity_times_mean_free_path_1e-16_ohm_m2": 19.7, "lowest_plasma_frequency_eV": 3.73, "highest_plasma_frequency_eV": 3.76, "resistivity_times_mean_free_path_along_best_axis_1e-16_ohm_m2": 19.4, "resistivity_times_mean_free_path_along_worst_axis_1e-16_ohm_m2": 20.1}, "ground_state": {"method": "r²SCAN", "program": "dft", "energy_above_hull_meV_per_atom": 15, "magnetic_order": "none"}, "notes_on_the_results": {"notes": ["The plasma frequency is 3.73 eV in the ab plane and 3.76 along c, with a root mean square of 3.74. On their own k-mesh, these sums have 0.36 states per eV and atom at the Fermi level.", "The resistivity times λ is 19.4 × 10⁻¹⁶ Ω m² in the ab plane and 20.1 along c, with a harmonic mean of 19.7.", "The remaining notes are on the crystal's structure and ground state.", "The crystal lies 15 meV per atom above another structure of this formula, one from OQMD in space group I4_1md."]}, "run_times": {"this_property": ["r²SCAN single point with band energies, 3 runs (5 atoms, 490 k-points): from 17 s (bands at 90 k-points) to 43 s (bands at 320 k-points) on 4 vCPUs (Intel Xeon), summing to 79 s.", "BoltzTraP2, band interpolation and Boltzmann transport, 2 runs (5 atoms, 3 bands): 6 s (90 irreducible k-points) and 7 s (210 irreducible k-points) on 4 vCPUs (AMD EPYC).", "Together these used 6.1 vCPU-minutes."]}}